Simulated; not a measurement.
{"formula": "Y3Cu2Al7", "space_group": "R-3m", "property": "Bader charges", "method": {"name": "r²SCAN, with Bader's analysis of the density", "program": "our DFT code", "known_error": "In our tests on over 100 crystals, our DFT code's and VASP's mean charges of an element differed by 0.01 e in the median, and by about 0.3 e at most, in perchlorates, where our DFT code's match a calculation with all the electrons."}, "notes": ["Sites are numbered by element in the order of the structure's list, and are given only where an element's atoms differ by 0.05 e or more.", "A Bader charge is not an oxidation state: in a salt it's usually smaller, and in an alloy it also counts how the atoms share the space.", "Our own script averages the atoms' charges, and gives any maximum of the density on a bond between two like atoms of a non-metal or metalloid to those atoms.", "Electrons between the atoms, as in an electride, count as an atom's unless the density has a maximum there."], "structure": {"cell": {"a": 5.476, "c": 25.348}, "sites": [["Y", "3a", 0, 0, 0], ["Y", "6c", 0, 0, 0.1421], ["Cu", "6c", 0, 0, 0.3351], ["Al", "3b", 0, 0, 0.5], ["Al", "18h", 0.1639, 0.8361, 0.2552]], "relaxed_in": "r²SCAN", "starting_structure": "a calculated one from the Materials Project"}, "values": {"mean_charges_e": {"Y": 1.46, "Cu": -1.88, "Al": -0.09}, "charges_of_unlike_sites_e": {"Y1": 1.61, "Y2": 1.39, "Al1": -0.42, "Al2": -0.03}, "mean_basin_volumes_Å3": {"Y": 16.8, "Cu": 22.1, "Al": 17.8}}, "ground_state": {"method": "r²SCAN", "program": "our DFT code", "energy_above_hull_meV_per_atom": 0, "magnetic_order": "none"}, "run_times": {"this_property": ["Our DFT code, r²SCAN single point with Bader charges (12 atoms, 500 k-points): 53 s on 4 vCPUs (AMD EPYC)."]}}